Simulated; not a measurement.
{"formula": "C7H14CdN2O11P2", "space_group": "P-1", "property": "band gap", "method": {"name": "HSE06, without phonons or spin–orbit coupling, but for the values that name the coupling", "program": "dft", "known_error": "In our tests on 150 semiconductors to which it gave 1 to 4 eV, HSE06 missed the measured gap by 0.3 eV on average, and was up to about 1 eV too narrow in ionic ones."}, "notes": ["HSE06's band edges were sought on its k-mesh, at points where the ground state's bands lie at or near their edges, and where its own levels pointed to a narrower gap. So a place that symmetry doesn't fix is usually taken from those bands, and is only rough.", "Coordinates of k are in the reciprocal axes of the conventional cell."], "structure": {"cell": {"a": 8.048, "b": 9.174, "c": 10.582, "alpha": 69.48, "beta": 70.54, "gamma": 70}, "sites": [["N", "2i", 0.0016, 0.3524, 0.3098], ["N", "2i", 0.2395, 0.6635, 0.4913], ["H", "2i", 0.0824, 0.8572, 0.6515], ["H", "2i", 0.0791, 0.4297, 0.2409], ["H", "2i", 0.1794, 0.487, 0.9393], ["H", "2i", 0.2242, 0.785, 0.4813], ["H", "2i", 0.2705, 0.1632, 0.9201], ["H", "2i", 0.26, 1.0039, 0.7069], ["H", "2i", 0.295, 0.2338, 0.4953], ["H", "2i", 0.3323, 0.947, 0.5714], ["H", "2i", 0.3789, 0.6238, 0.9807], ["H", "2i", 0.4452, 0.6843, 0.3129], ["H", "2i", 0.4564, 0.0482, 0.8722], ["H", "2i", 0.4818, 0.1356, 0.2908], ["H", "2i", 0.4981, 0.4003, 0.3058], ["H", "2i", 0.5229, 0.7215, 0.9293], ["Cd", "2i", 0.1804, 0.8752, 0.0834], ["C", "2i", 0.0197, 0.2061, 0.2769], ["C", "2i", 0.0271, 0.3173, 0.7037], ["C", "2i", 0.127, 0.5797, 0.5952], ["C", "2i", 0.148, 0.4182, 0.5962], ["C", "2i", 0.2818, 0.3561, 0.4931], ["C", "2i", 0.3687, 0.6017, 0.3903], ["C", "2i", 0.3948, 0.4474, 0.388], ["P", "2i", 0.0146, 0.7368, 0.8996], ["P", "2i", 0.2427, 0.0657, 0.2947], ["O", "2i", 0.0407, 0.8798, 0.9234], ["O", "2i", 0.0481, 0.1778, 0.6968], ["O", "2i", 0.0951, 0.6245, 0.202], ["O", "2i", 0.1473, 0.3244, 0.0018], ["O", "2i", 0.1984, 0.6012, 0.8971], ["O", "2i", 0.2336, 0.9727, 0.445], ["O", "2i", 0.306, 0.9612, 0.1957], ["O", "2i", 0.3249, 0.0637, 0.8903], ["O", "2i", 0.3535, 0.923, 0.6638], ["O", "2i", 0.3686, 0.1837, 0.2474], ["O", "2i", 0.4354, 0.6787, 0.0123]], "relaxed_in": "r²SCAN+rVV10", "starting_structure": "a measured one from the Crystallography Open Database"}, "values": {"band_gap_eV": 3.75, "gap_type": "indirect, but nearly direct", "valence_top_at": "zone-boundary point k = (0.5, 0.5, 0.5)", "conduction_bottom_at": "near k = (0.33, −0.33, 0.17)", "least_direct_gap_eV": 3.76, "least_direct_gap_at": "zone-boundary point k = (0.5, 0.5, 0.5)", "band_gap_with_spin_orbit_eV": 3.75}, "ground_state": {"method": "r²SCAN+rVV10", "program": "dft", "energy_above_hull_meV_per_atom": 146, "band_gap_eV": 2.91, "magnetic_order": "none"}, "notes_on_the_results": {"notes": ["Spin–orbit coupling doesn't change the gap in r²SCAN on this structure, and so is taken not to change HSE06's."]}, "run_times": {"this_property": ["HSE06 single point with band energies (74 atoms, 18 k-points, bands at 6 k-points): 44 s on 32 vCPUs (AMD EPYC).", "r²SCAN single point, 2 runs (74 atoms): 13 s (18 k-points) and 27 s (60 k-points) on 16 vCPUs (AMD EPYC).", "r²SCAN single point with band energies, 2 runs (74 atoms, 18 k-points): 24 s (bands at 38 k-points) and 49 s (bands at 96 k-points) on 16 vCPUs (AMD EPYC).", "r²SCAN+SOC single point with band energies (74 atoms, 18 k-points, with a search for the band edges over many further k-points): 42 s on 16 vCPUs (AMD EPYC).", "Together these used 65 vCPU-minutes.", "Of these, the runs added for a study of the band edges with spin–orbit coupling (methods run: r²SCAN, r²SCAN+SOC) used 41 vCPU-minutes.", "A calculation may also rest on runs that weren't added for it."]}}